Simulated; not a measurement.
{"formula": "Pt2In14Ga3O8F15", "space_group": "R-3", "property": "lattice thermal conductivity", "of": {"temperature_K": 300}, "method": {"name": "the phonons' Boltzmann equation with three-phonon, four-phonon and isotope scattering, and wave-like tunnelling between branches, on forces from r²SCAN", "program": "The DFT code, phono3py 4.13 and FourPhonon 1.3, with our own scripts for the force constants", "known_error": "In our tests near 300 K, some in PBEsol, crystals that were too anharmonic for this method or had imaginary modes came out at 0.3 to 4 times the measured value."}, "notes": ["The crystal is taken as perfectly ordered, and any mixing of its elements on one kind of site, as in a solid solution, would usually lower the conductivity, and greatly if their masses differ widely.", "An element's sites are numbered in the order in which the structure lists them.", "Wavevectors q are in the reciprocal axes of the conventional cell.", "The values leave out spin–orbit coupling.", "The remaining notes are on the crystal's structure and ground state.", "In our tests on compounds of Rh, Ir, Pd, Pt or Au with oxygen or a halogen, the gap in r²SCAN was typically 30 to 50% narrower than HSE06's, which may itself be too wide."], "caution": "Some of these results are doubtful; see the notes after them.", "values": {"conductivity_W_per_m_K": null}, "structure": {"cell": {"a": 7.112, "c": 45.682}, "sites": [["Pt", "6c", 0, 0, 0.1032], ["In", "6c", 0, 0, 0.3502], ["In", "18f", 0.0051, 0.4735, 0.4038], ["In", "18f", 0.0062, 0.5016, 0.1965], ["Ga", "3a", 0, 0, 0], ["Ga", "6c", 0, 0, 0.2001], ["O", "6c", 0, 0, 0.241], ["O", "18f", 0.0502, 0.5259, 0.8527], ["F", "3b", 0, 0, 0.5], ["F", "6c", 0, 0, 0.4457], ["F", "18f", 0.0143, 0.4786, 0.9479], ["F", "18f", 0.093, 0.6139, 0.643]], "relaxed_in": "r²SCAN", "starting_structure": "a calculated one from the Materials Project"}, "ground_state": {"method": "r²SCAN", "program": "dft", "energy_above_hull_meV_per_atom": 0, "magnetic_order": "none"}, "notes_on_the_results": {"notes": ["The conductivity isn't settled, since at 300 K the calculated widths of its phonons are on average 19.6% of their frequencies, counting none as over 100%, and we trust this perturbation theory only up to 8%. The fitted force constants give no imaginary phonon.", "The solution itself came to 0.58 W/(m K), as a mean over directions. That and the figures below may be far off, and count as no values. In our tests, crystals that were too anharmonic mostly came out at 0.4 to 0.9 times their measured conductivities, but CuI at 4 times. The force constants were fitted to the forces in 48 randomly displaced supercells, with Born charges found by perturbation theory with r²SCAN.", "By direction, the solution came to 0.61 W/(m K) in the plane of a and b, and 0.53 along c.", "The heat capacity is 2.27 MJ/(m³ K). In displacements as large as classical thermal motion's, the cubic forces are 18% of the harmonic ones. The strongest bonds set that figure, which says little of a loosely held atom. Over all the modes, most of which carry little heat, the phonons' widths are on average 19.6% of their frequencies. Four-phonon collisions make 22% of the scattering of those that carry the heat.", "Half of the heat is carried by phonons below 147 cm⁻¹, and nine tenths below 368, in a spectrum that reaches 677. Half is carried by free paths of over 0.36 nm, in modes that hold 11% of the heat capacity. Half is carried by phonons that are faster than 0.77 km/s, and half by those that live longer than 0.50 ps. These medians follow whichever modes still carry the heat, so more scattering can raise them.", "By frequency, in steps of 50 cm⁻¹ from zero, the shares of the heat are 9, 21, 20, 17, 12, 2, 4, 6 and 4%, with 4% above 450. By branch, counted from the lowest at each wavevector, the first 6 carry 0, 2, 1, 1, 0 and 2%, and the other 120 together 94%.", "These are the 8 modes with the largest shares of the heat on this mesh of 147 wavevectors, each with its number of equivalent wavevectors, its frequency, speed and lifetime, and their joint share: branch 6 at q = (0, 0, 1), a wave that triples the cell, ×2, 34 cm⁻¹, 3.5 km/s, 0.39 ps, 1.1%; branch 113 at q = (1/7, 0, 1), ×6, 429 cm⁻¹, 4.4 km/s, 0.20 ps, 1.0%; branch 52 at q = (1/7, 0, 0), ×6, 178 cm⁻¹, 1.5 km/s, 1.2 ps, 0.9%; branch 113 at q = (0, 1/7, 1), ×6, 428 cm⁻¹, 4.4 km/s, 0.18 ps, 0.9%; branch 2 at q = (1/7, 0, 0), ×6, 16 cm⁻¹, 2.1 km/s, 0.26 ps, 0.7%; branch 3 at q = (0, 1/7, 1), ×6, 23 cm⁻¹, 1.4 km/s, 0.54 ps, 0.6%; branch 45 at q = (1/7, 1/7, 1), ×6, 147 cm⁻¹, 1.2 km/s, 1.1 ps, 0.6%; branch 17 at q = (2/7, −1/7, 1), ×6, 74 cm⁻¹, 1.2 km/s, 1.0 ps, 0.5%. The modes nearest Γ also stand for the longer waves that the mesh misses, so their shares, and those of the lowest frequencies, depend on the mesh. The four-phonon rates are sampled at random, so the lifetime and share of a mode that is scattered mostly that way can be far off.", "It would be 6% higher without four-phonon scattering, the same with one isotope of each element, and the same by relaxation times. Tunnelling between modes gives 86% of it, or 0.50 W/(m K), which is left out of the shares of the heat above. In grains of 100 nm, whose walls scatter every phonon, it is 0.58 W/(m K), or 100% as much. That includes 0.50 W/(m K) of tunnelling, which was calculated again with the walls' scattering added to the modes' widths. Of the heat in those grains, tunnelling aside, half is carried below 147 cm⁻¹ and nine tenths below 368, and the lowest three branches carry 3%. With tunnelling, the conductivity within such a grain is 0.61 W/(m K) along a, 0.61 along b and 0.53 along c. Tunnelling isn't calculated again for the mean values without four-phonon scattering and with one isotope of each element, but is held at 0.50 W/(m K).", "By the fitted force constants, the lowest optical mode at Γ is 18 cm⁻¹, moving the atoms mostly perpendicular to c, with 93% of its kinetic energy on In (89% on In1); and the lowest mode of the waves that double the cell, at q = (0, 1/2, 1), is 6 cm⁻¹, moving the atoms mostly perpendicular to c, with 84% of its kinetic energy on In (79% on In1) and 15% on F (10% on F4). Under 40 cm⁻¹ the fit can be off by tens of cm⁻¹, and can hide a weak instability. A mode can be low because its atoms are heavy, so these shares needn't show which atom is held most loosely.", "At 300 K its phonons are strongly damped. Heat then also shifts their frequencies, which is left out, and can change the value by a third or more.", "In its harmonic spectrum, by frozen waves, a mode at Γ or on the zone's boundary is too soft, beside the calculation's noise, to be sure of its frequency or that it's real."]}, "run_times": {"this_property": ["Drawing of randomly displaced supercells: 3 s on 4 vCPUs (AMD EPYC).", "r²SCAN single point, 52 runs: from 13 s (126 atoms, 2 k-points) to 2.2 min (210 atoms, 2 k-points) on 16 vCPUs (Intel Xeon), summing to 36 min.", "r²SCAN DFPT permittivity and Born charges with their ground state (42 atoms, 32 k-points, further k-points of its own for the field's response): 4.4 min on 16 vCPUs (Intel Xeon).", "phono3py and FourPhonon, phonon Boltzmann transport with three-phonon scattering and randomly sampled four-phonon processes, after a fit of force constants to given forces (42 atoms, 147 three-phonon q-points): 11 min on 16 vCPUs (AMD EPYC).", "Together these used 14 vCPU-hours."]}}